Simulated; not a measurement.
{"formula": "NaTlSnBr6", "space_group": "P-31c", "property": "orbital make-up of the electronic states", "method": {"name": "r²SCAN+rVV10, with Löwdin's projections of the states", "program": "our DFT code", "known_error": "In our tests on 61 crystals, our DFT code and VASP agreed within 0.05 eV on a centre and 1 point on a share nine times in ten, but another choice of orbitals often changes a share by 10 to 60% of itself, and typically moves a centre by 0.1 eV, or by 0.3 for an early metal's d and 0.7 for a metal's p."}, "notes": ["Our DFT code projects the states on free atoms' orbitals, made orthogonal by Löwdin's method, and our own script averages over energy, so counts and shares are approximate.", "A shell's centre is the mean energy of the middle 80% of its filled states, over all its element's atoms, and its marks are the means around their 10% and 90% points. Its count includes its share of the bonds, so a formally empty shell has one too.", "Energies are from the valence-band top, and states are counted down to −17 eV. A shell may have gaps between its marks, so its centre is a mean and needn't be a level. Weight in a distant band can pull a mark far out, and the centre too.", "The shares of the highest filled and the lowest empty state are means over any states that are degenerate with them. Those within 0.3 eV can differ, since a flatter band nearby can outweigh that state.", "The rest of the states lies in shells that aren't named, such as most elements' outer s, or in no orbital, as between the atoms. Most metals' empty p shells aren't projected on, so their neighbours' counts and shares take in part of that weight.", "These states are calculated without spin–orbit coupling, which would split Br 4p, Sn 5p and Tl 6p.", "The remaining notes are on the crystal's structure and ground state.", "Without spin–orbit coupling, the gap in r²SCAN+rVV10 of a halide of Tl or Pb is typically about 10% too narrow."], "structure": {"cell": {"a": 7.278, "c": 13.369}, "sites": [["Na", "2c", "1/3", "2/3", 0.25], ["Tl", "2b", 0, 0, 0], ["Sn", "2d", "2/3", "1/3", 0.25], ["Br", "12i", 0.0313, 0.3837, 0.6349]], "relaxed_in": "r²SCAN+rVV10", "starting_structure": "a calculated one from the Alexandria database"}, "values": {"filled_shells": {"Tl 6s": {"electrons_per_atom": 2.0, "centre_eV": -3.31, "lower_mark_eV": -4.7, "upper_mark_eV": -0.2}, "Tl 6p": {"electrons_per_atom": 0.8, "centre_eV": null, "lower_mark_eV": null, "upper_mark_eV": -1.3}, "Sn 5s": {"electrons_per_atom": 1.2, "centre_eV": -7.71, "lower_mark_eV": -14.7, "upper_mark_eV": -6.7}, "Sn 5p": {"electrons_per_atom": 1.9, "centre_eV": null, "lower_mark_eV": null, "upper_mark_eV": -3.1}, "Br 4p": {"electrons_per_atom": 5.4, "centre_eV": -1.69, "lower_mark_eV": -3.7, "upper_mark_eV": -0.7}}, "shares_within_0.3_eV_of_the_valence_band_top_percent": {"Br 4p": 73, "Tl 6s": 24, "Sn 5p": 1, "the rest": 1}, "shares_within_0.3_eV_of_the_conduction_band_bottom_percent": {"Br 4p": 53, "Sn 5s": 36, "Tl 6p": 5, "Tl 6s": 1, "the rest": 5}, "shares_of_the_highest_filled_state_percent": {"Br 4p": 72, "Tl 6s": 24, "Sn 5p": 2, "the rest": 1}, "shares_of_the_lowest_empty_state_percent": {"Br 4p": 50, "Sn 5s": 35, "Tl 6p": 10, "the rest": 5}}, "ground_state": {"method": "r²SCAN+rVV10", "program": "our DFT code", "energy_above_hull_meV_per_atom": 50, "magnetic_order": "none"}, "notes_on_the_results": {"notes": ["Part of Tl 6p lies far down, among the s bands, which pull its lower mark down to −14.2 eV, and can pull its centre too, which comes out at −4.38 eV, so neither is given as a value.", "Part of Sn 5p lies far down, among the s bands, which pull its lower mark down to −14.2 eV, and can pull its centre too, which comes out at −6.09 eV, so neither is given as a value."]}, "run_times": {"this_property": ["Our DFT code, r²SCAN+rVV10 single point with density of states (18 atoms, 48 k-points, 405-point k-mesh for the density of states): 35 s on 16 vCPUs (Intel Xeon)."]}}